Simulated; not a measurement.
{"formula": "Cs4CrS4", "space_group": "P4_2/nmc", "property": "relaxed structure and formation energy", "method": {"name": "r²SCAN+rVV10", "program": "dft"}, "notes": ["A learned potential took the relaxation's first steps, and DFT finished it. No distortion of lower symmetry was looked for, except any that an order of spins or orbitals brings, so the crystal may be unstable against one.", "The hull is built from a list of measured and predicted phases of these elements, in the same method. Most of those were relaxed by a learned potential and then loosely by DFT, which in a few left the potential's cell as it was.", "In our tests the cohesive energies of 22 transition metals missed by 0.4 eV per atom on average, and a compound carries its elements' errors in proportion.", "The formation energy is relative to bcc Cs, antiferromagnetic bcc Cr and orthorhombic S₈.", "Our list of phases has no other structure of this formula, so none was compared.", "Without a U, the gap in r²SCAN+rVV10 of a compound with moments on an open d shell can be several times too narrow.", "r²SCAN+rVV10 can choose the wrong magnetic order, or give one to a crystal that really has none."], "caution": "Some of these results are doubtful; see the notes after them.", "values": {"formation_energy_eV_per_atom": -1.279, "energy_above_hull_meV_per_atom": 0, "cohesive_energy_eV_per_atom": 3.41, "band_gap_eV": 1.34, "gap_is_direct": false, "least_direct_gap_eV": 1.45, "density_g_per_cm3": 3.7, "volume_Å3_per_atom": 35.49, "magnetic_order": "antiferromagnetic", "kind_of_order_is_decided_in_this_method": false, "net_moment_μB_per_formula_unit": 0.0, "dimensions_of_bonding": 3, "is_polar": false, "nearest_neighbours_Å": {"Cr–S": 2.19, "Cs–S": 3.5}, "neighbours": {"Cs": "6 S (3 at 3.50, 2 at 3.55 and 1 at 3.87 Å) and 1 Cr at 3.70 Å", "Cr": "4 S at 2.19 Å [CrS₄ tetrahedron]", "S": "1 Cr at 2.19 Å and 6 Cs (3 at 3.50, 2 at 3.55 and 1 at 3.87 Å)"}, "lowest_mixture_of_other_formulas": [{"formula": "Cs3CrS4", "space_group": "Pnma", "share_of_atoms": 0.444, "formation_energy_eV_per_atom": -1.216, "structure_is_from": "Alexandria"}, {"formula": "Cs3CrS3", "space_group": "Cmce", "share_of_atoms": 0.389, "formation_energy_eV_per_atom": -1.255, "structure_is_by_analogy": true}, {"formula": "Cs2S", "space_group": "Pnma", "share_of_atoms": 0.167, "formation_energy_eV_per_atom": -1.279, "structure_is_from": "the Materials Project"}], "energy_above_that_mixture_meV_per_atom": -37}, "structure": {"origin_choice": 2, "cell": {"a": 9.44, "c": 7.169}, "sites": [["Cs", "8g", 0.25, 0.0335, 0.6062], ["Cr", "2a", 0.75, 0.25, 0.75], ["S", "8g", 0.25, 0.5566, 0.08]], "relaxed_in": "r²SCAN+rVV10", "before_relaxation": {"source": "a calculated one from the Alexandria database", "space_group": "P4_2/nmc", "origin_choice": 2, "cell": {"a": 9.613, "c": 7.316}, "sites": [["Cs", "8g", 0.25, 0.0296, 0.6021], ["Cr", "2a", 0.75, 0.25, 0.75], ["S", "8g", 0.25, 0.559, 0.0817]]}}, "notes_on_the_results": {"notes": ["The relaxed crystal is itself among the listed phases, one from Alexandria.", "The magnetic order is undecided, since the lowest states are too close to rank with confidence. The spins lie 7.2 Å or more apart and hardly couple, so they would be paramagnetic at all but the lowest temperatures.", "The gap depends on the order: in r²SCAN+rVV10 and on the same k-points, another state, with a net moment of 2.0 μB per formula unit, has a gap that is 0.12 eV narrower.", "The band gap is indirect, from Γ to R. The least direct gap lies at X."], "on_the_method": {"known_error": "On compounds with a large volume per atom in our tests, it missed measured formation enthalpies by 0.06 eV per atom and volumes by 1.7% on average. Its competing phases and elements may have used any of our builds. Put on one zero, their energies agreed within 0.13 meV per atom in nine of ten, but about one magnetic run in fifty ended in another state."}}, "run_times": {"relaxation_and_ground_state": ["The learned potential PET-OMat, first guess at the structure, which DFT may not use (18 atoms): 9 s on 4 vCPUs (AMD EPYC).", "r²SCAN+rVV10 single point, 4 runs (18 atoms, 16 k-points): from 23 s (spin-polarised, light settings) to 46 s (spin-polarised) on 4 vCPUs (Intel Xeon), summing to 2.1 min.", "r²SCAN+rVV10 single point, 2 runs (36 atoms, 8 k-points, spin-polarised, light settings): 8 to 16 s each on 16 vCPUs.", "r²SCAN+rVV10 relaxation, 3 runs (18 atoms, spin-polarised): from 18 s to 31 s (both of those: 72 k-points, 2 steps) on 16 vCPUs, summing to 68 s.", "r²SCAN+rVV10 single point with band energies, 2 runs (18 atoms, 72 k-points, spin-polarised): 23 s (bands at 32 k-points) and 40 s (bands at 18 k-points) on 16 vCPUs.", "Together these used 50 vCPU-minutes."]}}